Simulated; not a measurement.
{"formula": "CsGeBr3", "space_group": "Pm-3m", "property": "band gap", "method": {"name": "HSE06, without phonons or spin–orbit coupling, but for the values that name the coupling", "program": "dft", "known_error": "In our tests on 31 oxides and halides of Zn, Cd, Ga, In, Ge, Sn or Sb, HSE06's gap was nearly always narrower than the measured one, by 0.55 eV on average."}, "notes": ["The change that spin–orbit coupling makes to the gap is from HSE06 made self-consistent with it.", "If this is a halide perovskite, its gap with the coupling is far too narrow: in our tests by 0.5 eV with germanium, and in static cubic cells by 1.1 to 2.1 with tin and 1.5 with lead.", "The remaining notes are on the crystal's structure and ground state.", "A real form can lie above another if it is made at high pressure or temperature. DFT can also misrank two forms, as r²SCAN puts rutile above anatase, and hcp Co above bcc."], "caution": "The crystal's structure or ground state is in some doubt; see the notes after the results.", "structure": {"cell": {"a": 5.493}, "sites": [["Cs", "1a", 0, 0, 0], ["Ge", "1b", 0.5, 0.5, 0.5], ["Br", "3c", 0, 0.5, 0.5]], "relaxed_in": "r²SCAN+rVV10", "starting_structure": "a calculated one from the Materials Project"}, "values": {"band_gap_eV": 0.86, "gap_type": "direct", "valence_top_at": "R", "conduction_bottom_at": "R", "least_direct_gap_eV": 0.86, "band_gap_with_spin_orbit_eV": 0.69, "least_direct_gap_with_spin_orbit_eV": 0.69}, "ground_state": {"method": "r²SCAN+rVV10", "program": "dft", "energy_above_hull_meV_per_atom": 8, "band_gap_eV": 0.55, "magnetic_order": "none"}, "notes_on_the_results": {"notes": ["The remaining notes are on the crystal's structure and ground state.", "The crystal lies 8 meV per atom above another structure of this formula, one from the Materials Project in space group R3m."]}, "run_times": {"this_property": ["HSE06 single point with band energies (5 atoms, 5×5×5 k-mesh, bands at 1 k-point): 13 s on 16 vCPUs (AMD EPYC).", "r²SCAN+SOC single point with band energies (5 atoms, 5×5×5 k-mesh, with a search for the band edges over many further k-points): 6 s on 16 vCPUs (AMD EPYC).", "HSE06+SOC single point with band energies (5 atoms, 5×5×5 k-mesh, bands at 1 k-point): 83 s on 16 vCPUs (AMD EPYC).", "r²SCAN single point, 2 runs (5 atoms): 6 s (54 k-points) and 6 s (256 k-points) on 4 vCPUs (AMD EPYC).", "r²SCAN single point with band energies, 2 runs (5 atoms, 128 k-points): 4 s (bands at 2 k-points) and 7 s (bands at 48 k-points) on 4 vCPUs (AMD EPYC).", "Together these used 29 vCPU-minutes."]}}